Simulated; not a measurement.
{"material": "Pmmn TaNi₃(100) on P6₃/mmc Pt₂B(0001)", "family": "joints between two conductors", "design": {"substrate": "Pt2B", "film": "TaNi3", "fit": 1}, "method": "One abrupt interface between two stoichiometric slabs in vacuum, at 0 K, with the film strained to the substrate. Indices are on the axes of each space group's standard setting. Each crystal was relaxed beforehand in r²SCAN+rVV10 in VASP. The learned potential PET-MAD ranked its faces and endings, and with D3 chose the arrangement, and but for magnetic metals and some other magnets set the film's thinning and inner displacements and each slab's far face, which DFT holds as they are. r²SCAN+rVV10 in our DFT code (PAW, 480 eV, dipole correction) relaxed up to 6 Å on each side of the interface, and the same atoms of each slab alone, for up to three pairs of endings. The values are those of the pair with the highest work of separation less the cost of its two cuts, which is the potential's less what the bare slabs gain in DFT.", "check_against_measurements": {"summary": "The works were compared with published values for 30 pairs. The 6 pairs of solid elements, whose values rest on estimated surface energies, were 0.27 J/m² off (root mean square), but the 24 of a metal on a carbide, nitride or boride, mostly measured as liquid drops and then raised by 28% (the median by which the solid metals' calculated surface energies exceed their liquids' measured surface tensions), were 1.3 J/m² too high on average, and their differences hardly beat predicting none (1.15 against 1.26 J/m²). The work functions of 41 faces, nearly all of elements, were 0.31 eV off, and 0.11 eV too low on average. Works between other compounds, and the distance, are unchecked. About a fifth of the library was added after this comparison: most of its magnets, ordered alloys and semimetals, every crystal of over 24 atoms, and those with Pr, Nd or a noble gas.", "properties": {"work of separation": {"bar": "missed, with an error in a change of 1.18 J/m², against a bar of 0.45 and 1.44 for predicting no change", "least_change_taken_as_resolved": "1.45 J/m²"}, "contact potential": {"bar": "missed, with an error in a change of 0.41 eV, against a bar of 0.30 and 0.82 for predicting no change", "least_change_taken_as_resolved": "0.45 eV"}}}, "warnings": ["Nothing tests how far the two crystals would react in time, or whether this interface could be grown. Other faces, endings or oxygen contents can give very different values."], "substrate": {"formula": "Pt2B", "space_group": "P6_3/mmc", "lattice_lengths_A": [2.923, 2.923, 10.326], "face": "(0001)", "cells_in_the_ending": 1, "outer_planes_before_relaxing": "Pt, B at 1.4 Å, Pt at 2.8 Å", "on_the_relaxed_bare_face": "each element's outermost atom lies at a depth of 0.0 Å for Pt and 1.4 Å for B", "bare_work_function_eV": 5.42}, "film": {"formula": "TaNi3", "space_group": "Pmmn", "lattice_lengths_A": [4.198, 5.043, 4.493], "face": "(100)", "cells_in_the_ending": 1, "outer_planes_before_relaxing": "TaNi₃, TaNi₃ at 2.1 Å", "on_the_relaxed_bare_face": "each element's outermost atom lies at a depth of 0.0 Å for Ni and 0.1 Å for Ta", "note": "The lattice lengths are the unstrained crystal's, and the bare levels the strained film's.", "bare_work_function_eV": 5.01}, "fit": "2 cells of TaNi₃(100) on 6 of Pt₂B(0001), with [010] along [1-100], in 44.4 Å² and 102 atoms; the film is strained by +0.4% and −2.4% in the plane and +0.9% along its normal", "values": {"work_of_separation_J_per_m2": 4.58, "shortest_distance_across_A": 2.47, "contact_potential_eV": -0.41}, "standard_errors": {}, "definitions": {"work_of_separation_J_per_m2": "The energy to part the interface into two relaxed slabs, with the film still strained.", "shortest_distance_across_A": "The shortest distance between an atom of the substrate and one of the film.", "contact_potential_eV": "The film's work function less the substrate's, on the bare faces that join."}, "search": ["the learned potential PET-MAD, with D3's dispersion, relaxed 32 placings, and has a work of separation of 4.46 J/m² for this one", "Pt₂B ends, before relaxing and in one cell of its face, in Pt, B at 1.4 Å, Pt at 2.8 Å", "TaNi₃ ends, before relaxing and in one cell of its face, in TaNi₃, TaNi₃ at 2.1 Å"], "other_endings": [], "bonding": "shortest distance across 2.47 Å (Ni–Pt, the film's atom first); contacts within 1.17 times their covalent radii and 0.7 Å of both atoms' shortest: Ni–Pt 22.5 per nm² at 2.47–2.71 Å, Ta–Pt 9.0 per nm² at 2.72–2.75 Å", "structure": {"cell_A": [[0.0, 5.063, 0.0], [-8.77, 0.0, 0.0], [0.0, 0.0, 40.32]], "symbols": "Pt B Pt Pt B Pt Pt B Pt Pt B Pt Pt B Pt Pt B Pt Pt B Pt Pt B Pt Pt B Pt Pt B Pt Pt B Pt Pt B Pt Pt B Pt Pt B Pt Pt B Pt Pt B Pt Pt B Pt Pt B Pt Ta Ni Ni Ni Ta Ni Ni Ni Ta Ni Ni Ni Ta Ni Ni Ni Ta Ni Ni Ni Ta Ni Ni Ni Ta Ni Ni Ni Ta Ni Ni Ni Ta Ni Ni Ni Ta Ni Ni Ni Ta Ni Ni Ni Ta Ni Ni Ni", "substrate_atoms": 54, "positions_from_the_learned_potential_A": [[-5.84, 1.68, 7.2], [-4.38, 0.84, 8.54], [-5.84, 1.69, 9.99], [-4.38, 0.84, 12.37], [-5.85, 1.69, 13.75], [-4.38, 0.84, 15.14], [-5.84, 1.71, 17.52], [-4.37, 0.84, 18.87], [-5.84, 1.66, 20.3], [-7.31, 4.21, 7.2], [-5.84, 3.37, 8.54], [-7.3, 4.22, 9.99], [-5.85, 3.38, 12.37], [-7.31, 4.22, 13.75], [-5.85, 3.38, 15.14], [-7.3, 4.24, 17.47], [-5.84, 3.4, 18.86], [-7.3, 4.2, 20.24], [-2.92, 1.68, 7.2], [-1.46, 0.84, 8.54], [-2.92, 1.69, 9.99], [-1.46, 0.84, 12.37], [-2.92, 1.69, 13.75], [-1.46, 0.84, 15.14], [-2.92, 1.68, 17.47], [-1.45, 0.86, 18.87], [-2.91, 1.69, 20.23], [-4.38, 4.21, 7.2], [-2.92, 3.37, 8.54], [-4.38, 4.22, 9.99], [-2.92, 3.38, 12.37], [-4.38, 4.22, 13.75], [-2.92, 3.38, 15.14], [-4.37, 4.22, 17.52], [-2.9, 3.36, 18.84], [-4.39, 4.2, 20.3], [-8.77, 1.68, 7.2], [-7.3, 0.84, 8.54], [-8.77, 1.69, 9.99], [-7.31, 0.84, 12.37], [-0.0, 1.69, 13.75], [-7.31, 0.84, 15.14], [-8.76, 1.71, 17.53], [-7.3, 0.83, 18.87], [-8.75, 1.69, 20.32], [-1.46, 4.21, 7.2], [-8.76, 3.37, 8.54], [-1.46, 4.22, 9.99], [-8.77, 3.38, 12.37], [-1.46, 4.22, 13.75], [-8.77, 3.38, 15.14], [-1.46, 4.23, 17.5], [-8.76, 3.42, 18.84], [-1.44, 4.23, 20.28], [-3.75, 2.97, 33.06], [-3.69, 0.44, 33.12], [-1.53, 1.66, 33.12], [-1.53, 4.28, 33.12], [-0.73, 0.44, 31.04], [-0.82, 2.97, 31.04], [-2.95, 1.72, 31.03], [-2.95, 4.23, 31.03], [-3.76, 2.97, 28.92], [-3.65, 0.44, 28.92], [-1.54, 1.7, 28.93], [-1.54, 4.24, 28.93], [-0.74, 0.44, 26.82], [-0.85, 2.97, 26.82], [-2.95, 1.71, 26.81], [-2.95, 4.24, 26.81], [-3.77, 2.98, 24.7], [-3.65, 0.43, 24.72], [-1.53, 1.71, 24.71], [-1.54, 4.23, 24.68], [-0.75, 0.43, 22.63], [-0.81, 2.95, 22.55], [-2.95, 1.71, 22.72], [-2.95, 4.23, 22.56], [-8.14, 2.97, 33.06], [-8.08, 0.44, 33.12], [-5.91, 1.66, 33.12], [-5.91, 4.28, 33.12], [-5.11, 0.44, 31.04], [-5.21, 2.97, 31.04], [-7.34, 1.72, 31.03], [-7.34, 4.23, 31.03], [-8.14, 2.97, 28.92], [-8.03, 0.44, 28.92], [-5.92, 1.7, 28.93], [-5.92, 4.24, 28.93], [-5.12, 0.44, 26.82], [-5.23, 2.97, 26.81], [-7.34, 1.71, 26.81], [-7.34, 4.24, 26.82], [-8.15, 2.96, 24.7], [-8.04, 0.44, 24.71], [-5.93, 1.71, 24.69], [-5.91, 4.24, 24.71], [-5.12, 0.45, 22.64], [-5.2, 2.99, 22.54], [-7.34, 1.71, 22.57], [-7.34, 4.23, 22.72]], "relaxed_positions_A": [[-5.84, 1.68, 7.2], [-4.38, 0.84, 8.54], [-5.84, 1.69, 9.99], [-4.38, 0.84, 12.37], [-5.85, 1.69, 13.75], [-4.38, 0.84, 15.14], [-5.84, 1.69, 17.55], [-4.39, 0.82, 18.87], [-5.86, 1.67, 20.31], [-7.31, 4.21, 7.2], [-5.84, 3.37, 8.54], [-7.3, 4.22, 9.99], [-5.85, 3.38, 12.37], [-7.31, 4.22, 13.75], [-5.85, 3.38, 15.14], [-7.3, 4.23, 17.48], [-5.86, 3.39, 18.85], [-7.3, 4.23, 20.22], [-2.92, 1.68, 7.2], [-1.46, 0.84, 8.54], [-2.92, 1.69, 9.99], [-1.46, 0.84, 12.37], [-2.92, 1.69, 13.75], [-1.46, 0.84, 15.14], [-2.93, 1.64, 17.48], [-1.45, 0.85, 18.86], [-2.92, 1.66, 20.22], [-4.38, 4.21, 7.2], [-2.92, 3.37, 8.54], [-4.38, 4.22, 9.99], [-2.92, 3.38, 12.37], [-4.38, 4.22, 13.75], [-2.92, 3.38, 15.14], [-4.37, 4.19, 17.56], [-2.91, 3.32, 18.82], [-4.39, 4.16, 20.33], [-8.77, 1.68, 7.2], [-7.3, 0.84, 8.54], [-8.77, 1.69, 9.99], [-7.31, 0.84, 12.37], [0.0, 1.69, 13.75], [-7.31, 0.84, 15.14], [-8.76, 1.71, 17.57], [-7.31, 0.83, 18.86], [-8.74, 1.72, 20.34], [-1.46, 4.21, 7.2], [-8.76, 3.37, 8.54], [-1.46, 4.22, 9.99], [-8.77, 3.38, 12.37], [-1.46, 4.22, 13.75], [-8.77, 3.38, 15.14], [-1.48, 4.21, 17.53], [-8.77, 3.42, 18.84], [-1.46, 4.21, 20.29], [-3.76, 2.97, 33.06], [-3.69, 0.43, 33.12], [-1.53, 1.66, 33.12], [-1.53, 4.27, 33.12], [-0.73, 0.44, 31.05], [-0.82, 2.97, 31.05], [-2.96, 1.71, 31.03], [-2.96, 4.22, 31.03], [-3.76, 2.97, 28.92], [-3.65, 0.44, 28.93], [-1.54, 1.7, 28.93], [-1.54, 4.23, 28.93], [-0.73, 0.43, 26.81], [-0.85, 2.97, 26.81], [-2.95, 1.7, 26.81], [-2.95, 4.23, 26.8], [-3.76, 2.97, 24.69], [-3.63, 0.43, 24.7], [-1.52, 1.7, 24.7], [-1.53, 4.23, 24.68], [-0.73, 0.43, 22.62], [-0.81, 2.95, 22.55], [-2.94, 1.71, 22.69], [-2.94, 4.21, 22.56], [-8.14, 2.97, 33.06], [-8.08, 0.43, 33.12], [-5.91, 1.66, 33.12], [-5.91, 4.27, 33.12], [-5.11, 0.44, 31.05], [-5.21, 2.97, 31.05], [-7.34, 1.71, 31.03], [-7.34, 4.22, 31.03], [-8.15, 2.97, 28.92], [-8.03, 0.44, 28.93], [-5.93, 1.7, 28.93], [-5.93, 4.23, 28.93], [-5.11, 0.44, 26.81], [-5.23, 2.97, 26.81], [-7.33, 1.7, 26.8], [-7.33, 4.23, 26.81], [-8.14, 2.96, 24.69], [-8.02, 0.44, 24.7], [-5.91, 1.7, 24.68], [-5.9, 4.24, 24.7], [-5.1, 0.44, 22.62], [-5.19, 2.98, 22.55], [-7.33, 1.72, 22.57], [-7.33, 4.23, 22.69]], "largest_force_eV_per_A": 0.018}, "run_times": ["structure search with the learned potential PET-MAD and D3 (102 atoms): 149 s on 16 vCPUs (AMD EPYC).", "r²SCAN+rVV10 relaxation of a slab in our DFT code, 3 runs (48 to 102 atoms): 73 to 460 s each on 16 vCPUs (Intel Xeon).", "r²SCAN+rVV10 single point of a slab in our DFT code, 3 runs (48 to 102 atoms): 64 to 549 s each on 16 vCPUs (Intel Xeon)."]}